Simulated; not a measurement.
{"formula": "CaSn3I8", "space_group": "R-3m", "property": "Mössbauer parameters", "of": {"nucleus": "119Sn"}, "method": {"name": "r²SCAN+rVV10", "program": "dft", "known_error": "In our tests its isomer shifts missed 27 measured ones by 0.12 mm/s on average, and its splittings were typically a quarter off, and too large for tin(II)."}, "notes": ["The parameters are for atoms at rest. Velocities are for the γ ray of 23.87 keV. The splitting has the sign of eQVzz, for the excited level's tabulated quadrupole moment Q of −132 mb (Stone, IAEA, INDC(NDS)-0833, 2021). A site's number counts its element's sites in the structure's order.", "The isomer shift is against CaSnO₃ or SnO₂, from the density at the nucleus by a straight line that is fitted to the measured shifts of 27 sites. How well it ranks similar crystals hasn't been tested.", "Spin–orbit coupling is left out, which can move the gradients at and beside Sn and I. In our tests it moved some heavy elements' by next to nothing, and Bi's in Bi₂Se₃ by over half.", "The remaining notes are on the crystal's structure and ground state.", "The gap of a halide in r²SCAN+rVV10 is typically 25 to 35% too narrow, by our tests.", "With spin–orbit coupling a gap in r²SCAN+rVV10 is usually too narrow, so it needn't be nearer the real one than the gap without."], "structure": {"cell": {"a": 4.474, "c": 84.3}, "sites": [["Ca", "3a", 0, 0, 0], ["Sn", "3b", 0, 0, 0.5], ["Sn", "6c", 0, 0, 0.4166], ["I", "6c", 0, 0, 0.0612], ["I", "6c", 0, 0, 0.1446], ["I", "6c", 0, 0, 0.2279], ["I", "6c", 0, 0, 0.3123]], "relaxed_in": "r²SCAN+rVV10", "starting_structure": "a calculated one, made by putting other elements into a structure from the Materials Project or the Crystallography Open Database and relaxing it with the learned potential PET-OMat"}, "values": {"sites": {"Sn1": {"isomer_shift_mm_per_s": 4.05, "quadrupole_splitting_mm_per_s": -0.06, "Vzz_1e21_V_per_m2": 0.72, "asymmetry": 0, "Vzz_axis": "along c"}, "Sn2": {"isomer_shift_mm_per_s": 4.06, "quadrupole_splitting_mm_per_s": -0.06, "Vzz_1e21_V_per_m2": 0.71, "asymmetry": 0, "Vzz_axis": "along c"}}, "mean_isomer_shift_mm_per_s": 4.06}, "ground_state": {"method": "r²SCAN+rVV10", "program": "dft", "energy_above_hull_meV_per_atom": 1, "magnetic_order": "none"}, "notes_on_the_results": {"notes": ["By Löwdin's projections, Sn1's valence shell holds 1.98 s and 1.68 p electrons, of which the p orbital along the axis of Vzz holds 0.55 electrons, and the two across it 0.56 each on average; Sn2's valence shell holds 1.98 s and 1.68 p electrons, of which the p orbital along the axis of Vzz holds 0.55 electrons, and the two across it 0.56 each on average. These counts move charge from anions to cations, so they compare only between sites with like neighbours, and to about 0.03 electron. In our tests an imbalance of under 0.2 electron followed the gradient poorly. In a few test crystals an s electron was worth about +3.6 mm/s of shift, and a p electron −0.4."]}, "run_times": {"this_property": ["r²SCAN+rVV10 single point with electric field gradients (12 atoms, 100 k-points): 42 s on 4 vCPUs (Intel Xeon).", "r²SCAN+rVV10 single point (12 atoms, 100 k-points): 65 s on 4 vCPUs (Intel Xeon).", "Together these used 7.1 vCPU-minutes."]}}